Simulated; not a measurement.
{"material": "NiAl(110) on CaWO₄(112) (scheelite structure)", "family": "metal films on ceramics with which they would react", "design": {"metal": "NiAl(110)", "substrate": "CaWO4(112)"}, "interface": "NiAl(110) on CaWO₄(112) (scheelite structure)", "metal_structure": "caesium chloride", "model": "A clean film on a clean face, at 0 K. It is strained to a common cell with at least six of its atoms to a layer, and never to a smaller one or a multiple of that, even where the two lattices match, so it usually meets the face at many different sites. The work of adhesion is the work to part them, or twice the metal's surface energy if that is less. The contact angle follows from it by the Young–Dupré equation.", "method": "r²SCAN+rVV10 with PAW at 450 eV, in the DFT code. The learned potential PET-MAD searched for the face's reconstruction and the film's placing, and DFT relaxed the lowest that it found, with the ceramic's lower half held and the film's outer layers rigid. There is no dipole correction. Each material's crystal and surface energy, and an insulator's band edges, were calculated once beforehand, and aren't among this design's timed runs.", "check_against_measurements": {"summary": "This method failed its check. On 45 pairs that would react, changes in the work of adhesion were 1.3 J/m² from those of liquid drops, mostly read at second hand, where 0.45 was allowed and predicting none gives 0.94. Under half of the large changes had the right sign. The drops' works were divided by 0.78, for temperature. A real drop lies on the products of its reaction, while this film lies on the unreacted crystal. The angle was not scored, and the height and any barrier are unchecked.", "properties": {}}, "warnings": ["There is no Hubbard U, and no spin unless the metal is a magnet, so electrons that pass to the oxide's cations are poorly described.", "The film is perfectly ordered, and none of its elements is let gather at a face. Its contact angle is only formal."], "work_of_adhesion_J_per_m2": 0.6, "work_to_part_J_per_m2": 0.6, "work_to_part_before_sides_relax_J_per_m2": 0.86, "work_to_part_by_PET_MAD_J_per_m2": 0.28, "given_back_as_sides_relax_J_per_m2": {"film": 0.06, "ceramic": 0.21}, "contact_angle_degrees": 135, "metal_surface_energy_J_per_m2": 2.0, "ceramic_surface_energy_mean_of_both_faces_J_per_m2": 0.85, "first_layer_above_highest_ceramic_atom_angstrom": 1.66, "first_layer_to_nearest_ceramic_atom": {"Al–O": {"least_angstrom": 1.84, "mean_angstrom": 2.8, "film_atoms": 9, "film_atoms_near_the_least": 3, "near_means_within_angstrom": 0.35}, "Al–Ca": {"least_angstrom": 3.5, "mean_angstrom": 3.93, "film_atoms": 9, "film_atoms_near_the_least": 3, "near_means_within_angstrom": 0.35}, "Al–W": {"least_angstrom": 3.28, "mean_angstrom": 3.98, "film_atoms": 9, "film_atoms_near_the_least": 2, "near_means_within_angstrom": 0.35}, "Ni–O": {"least_angstrom": 2.17, "mean_angstrom": 3.08, "film_atoms": 9, "film_atoms_near_the_least": 1, "near_means_within_angstrom": 0.35}, "Ni–Ca": {"least_angstrom": 3.49, "mean_angstrom": 4.13, "film_atoms": 9, "film_atoms_near_the_least": 2, "near_means_within_angstrom": 0.35}, "Ni–W": {"least_angstrom": 3.63, "mean_angstrom": 4.25, "film_atoms": 9, "film_atoms_near_the_least": 4, "near_means_within_angstrom": 0.35}}, "in_the_top_angstrom_of_a_cell_of_the_bare_face": "2 O", "area_angstrom2": 99.3, "film_principal_strains": [-0.0062, -0.0382], "angle_as_laid_between_film_shortest_in_plane_bond_and_face_shortest_repeat_degrees": 20.1, "k_mesh": [4, 2, 1], "electron_barrier_with_HSE06_edges_eV": 1.17, "ceramic_HSE06_gap_on_its_mesh_eV": 5.69, "barrier_range_over_the_middle_atoms_eV": 0.62, "barrier_definition": "The bulk's HSE06 conduction edge, lined up on the electrostatic potential at the slab's middle atoms, less the slab's r²SCAN+rVV10 Fermi level. The range is the span of those atoms' line-ups. That span is between single sites of a thin, relaxed slab, and isn't the mean's error. In 173 test designs the innermost atoms alone moved the mean by at most about 0.25 eV.", "bulk_HSE06_and_r2SCAN_edges_seconds_on_16_CPUs": 57, "crystals": ["CaWO₄ is indexed in I41/a, with a = 5.217 Å, c = 11.261 Å, as DFT relaxed it. It started from the Crystallography Open Database's entry 9009627, which PET-MAD relaxed first.", "NiAl is indexed in Pm-3m, with a = 2.857 Å, as DFT relaxed it. It started from the Crystallography Open Database's entry 9008802, which PET-MAD relaxed first."], "structure_relaxed_by_PET_MAD": {"cell_angstrom": [[0.0, 6.731, 0.0], [-14.755, 0.0, 0.0], [0.0, 0.0, 28.492]], "elements": ["O", "O", "O", "O", "O", "O", "O", "O", "Ca", "Ca", "W", "W", "Ca", "Ca", "W", "W", "O", "O", "O", "O", "O", "O", "O", "O", "O", "O", "O", "O", "O", "O", "O", "O", "Ca", "Ca", "Ca", "Ca", "W", "W", "W", "W", "O", "O", "O", "O", "O", "O", "O", "O", "O", "O", "O", "O", "O", "O", "O", "O", "Ca", "Ca", "Ca", "Ca", "W", "W", "W", "W", "O", "O", "O", "O", "O", "O", "O", "O", "Al", "Al", "Al", "Al", "Al", "Al", "Al", "Al", "Al", "Ni", "Ni", "Ni", "Ni", "Ni", "Ni", "Ni", "Ni", "Ni", "Al", "Al", "Al", "Al", "Al", "Al", "Al", "Al", "Al", "Ni", "Ni", "Ni", "Ni", "Ni", "Ni", "Ni", "Ni", "Ni", "Al", "Al", "Al", "Al", "Al", "Al", "Al", "Al", "Al", "Ni", "Ni", "Ni", "Ni", "Ni", "Ni", "Ni", "Ni", "Ni", "Al", "Al", "Al", "Al", "Al", "Al", "Al", "Al", "Al", "Ni", "Ni", "Ni", "Ni", "Ni", "Ni", "Ni", "Ni", "Ni"], "positions_angstrom": [[-1.74, 5.876, 5.5], [-9.117, 5.876, 5.5], [-1.425, 2.145, 6.403], [-8.802, 2.145, 6.403], [-7.004, 4.365, 6.609], [-14.381, 4.365, 6.609], [-5.85, 1.758, 6.784], [-13.227, 1.758, 6.784], [-3.603, 2.586, 7.294], [-10.98, 2.586, 7.294], [-14.706, 2.727, 7.193], [-7.329, 2.727, 7.193], [-5.668, 6.169, 7.32], [-13.045, 6.169, 7.32], [-1.892, 6.065, 7.193], [-9.269, 6.065, 7.193], [-3.421, 0.295, 7.413], [-10.798, 0.295, 7.413], [-2.31, 4.451, 7.883], [-9.688, 4.451, 7.883], [-0.388, 0.026, 7.971], [-7.765, 0.026, 7.971], [-5.164, 4.043, 8.538], [-12.541, 4.043, 8.538], [-0.259, 2.728, 8.974], [-7.637, 2.728, 8.974], [-5.17, 0.037, 9.501], [-12.547, 0.037, 9.501], [-3.374, 2.286, 9.596], [-10.751, 2.286, 9.596], [-2.223, 6.41, 10.017], [-9.6, 6.41, 10.017], [-1.844, 4.033, 10.288], [-9.222, 4.033, 10.288], [0.0, 0.667, 10.288], [-7.377, 0.667, 10.288], [-5.533, 4.033, 10.288], [-12.91, 4.033, 10.288], [-3.689, 0.667, 10.288], [-11.066, 0.667, 10.288], [-6.983, 5.029, 10.694], [-14.365, 5.028, 10.657], [-5.833, 2.422, 11.001], [-13.23, 2.453, 11.074], [-4.049, 4.637, 11.089], [-11.483, 4.659, 11.162], [-1.461, 2.06, 11.676], [-8.921, 1.977, 11.6], [-4.016, 0.646, 12.052], [-11.391, 0.669, 12.06], [-1.403, 4.669, 12.785], [-8.901, 4.762, 12.515], [-6.89, 0.208, 12.7], [-14.256, 0.323, 12.69], [-5.776, 4.352, 13.115], [-13.271, 4.489, 13.404], [-5.602, 2.041, 13.345], [-12.912, 2.158, 13.449], [-3.621, 5.238, 13.363], [-10.947, 5.36, 13.437], [-1.935, 1.946, 13.39], [-9.251, 2.029, 13.36], [-14.725, 5.524, 13.466], [-7.314, 5.281, 13.2], [-3.43, 2.878, 13.655], [-10.734, 3.0, 13.701], [-2.109, 0.248, 13.848], [-9.481, 0.412, 14.051], [-0.61, 2.558, 14.464], [-7.766, 2.726, 14.032], [-7.549, 5.363, 14.943], [0.016, 5.938, 15.22], [-12.477, 4.771, 16.84], [-14.148, 7.04, 16.703], [-17.455, 4.846, 16.877], [-15.728, 9.312, 16.43], [-19.107, 7.078, 16.795], [-22.377, 4.836, 16.693], [-20.691, 9.323, 16.845], [-24.051, 7.099, 16.713], [-10.877, 9.314, 16.769], [-10.077, 4.843, 16.996], [-11.725, 7.055, 16.936], [-14.983, 4.771, 16.99], [-13.309, 9.257, 16.956], [-16.674, 7.158, 17.025], [-19.871, 4.824, 16.959], [-18.21, 9.306, 16.929], [-21.564, 7.127, 17.003], [-23.18, 9.317, 16.988], [-10.894, 5.95, 18.935], [-12.515, 8.184, 18.936], [-15.808, 5.951, 18.923], [-14.152, 10.423, 18.918], [-17.454, 8.211, 18.943], [-20.71, 5.96, 18.912], [-19.064, 10.442, 18.92], [-22.362, 8.203, 18.945], [-24.005, 10.434, 18.932], [-11.697, 10.422, 18.963], [-13.363, 5.952, 18.892], [-16.593, 10.423, 18.914], [-14.982, 8.191, 18.877], [-18.26, 5.962, 18.97], [-21.54, 10.457, 18.918], [-19.892, 8.208, 18.974], [-23.173, 5.952, 18.873], [-10.07, 8.182, 18.94], [-12.521, 4.829, 20.971], [-14.16, 7.072, 20.971], [-17.439, 4.829, 20.971], [-15.8, 9.316, 20.971], [-19.078, 7.072, 20.971], [-22.357, 4.829, 20.971], [-20.718, 9.316, 20.971], [-23.997, 7.072, 20.971], [-10.882, 9.316, 20.971], [-10.062, 4.829, 20.971], [-11.701, 7.073, 20.971], [-14.98, 4.829, 20.971], [-13.341, 9.316, 20.971], [-16.619, 7.073, 20.971], [-19.898, 4.829, 20.971], [-18.259, 9.316, 20.971], [-21.538, 7.073, 20.971], [-23.177, 9.316, 20.971], [-10.882, 5.951, 22.992], [-12.521, 8.194, 22.992], [-15.8, 5.951, 22.992], [-14.16, 10.438, 22.992], [-17.439, 8.194, 22.992], [-20.718, 5.951, 22.992], [-19.078, 10.438, 22.992], [-22.357, 8.194, 22.992], [-23.997, 10.438, 22.992], [-11.701, 10.438, 22.992], [-13.341, 5.951, 22.992], [-16.619, 10.438, 22.992], [-14.98, 8.194, 22.992], [-18.259, 5.951, 22.992], [-21.538, 10.438, 22.992], [-19.898, 8.194, 22.992], [-23.177, 5.951, 22.992], [-10.062, 8.194, 22.992]]}, "structure_relaxed_by_DFT": {"cell_angstrom": [[0.0, 6.731, 0.0], [-14.755, 0.0, 0.0], [0.0, 0.0, 28.492]], "elements": ["O", "O", "O", "O", "O", "O", "O", "O", "Ca", "Ca", "W", "W", "Ca", "Ca", "W", "W", "O", "O", "O", "O", "O", "O", "O", "O", "O", "O", "O", "O", "O", "O", "O", "O", "Ca", "Ca", "Ca", "Ca", "W", "W", "W", "W", "O", "O", "O", "O", "O", "O", "O", "O", "O", "O", "O", "O", "O", "O", "O", "O", "Ca", "Ca", "Ca", "Ca", "W", "W", "W", "W", "O", "O", "O", "O", "O", "O", "O", "O", "Al", "Al", "Al", "Al", "Al", "Al", "Al", "Al", "Al", "Ni", "Ni", "Ni", "Ni", "Ni", "Ni", "Ni", "Ni", "Ni", "Al", "Al", "Al", "Al", "Al", "Al", "Al", "Al", "Al", "Ni", "Ni", "Ni", "Ni", "Ni", "Ni", "Ni", "Ni", "Ni", "Al", "Al", "Al", "Al", "Al", "Al", "Al", "Al", "Al", "Ni", "Ni", "Ni", "Ni", "Ni", "Ni", "Ni", "Ni", "Ni", "Al", "Al", "Al", "Al", "Al", "Al", "Al", "Al", "Al", "Ni", "Ni", "Ni", "Ni", "Ni", "Ni", "Ni", "Ni", "Ni"], "positions_angstrom": [[-1.74, 5.876, 5.5], [-9.117, 5.876, 5.5], [-1.425, 2.145, 6.403], [-8.802, 2.145, 6.403], [-7.004, 4.365, 6.609], [-14.381, 4.365, 6.609], [-5.85, 1.758, 6.784], [-13.227, 1.758, 6.784], [-3.603, 2.586, 7.294], [-10.98, 2.586, 7.294], [-14.706, 2.727, 7.193], [-7.329, 2.727, 7.193], [-5.668, 6.169, 7.32], [-13.045, 6.169, 7.32], [-1.892, 6.065, 7.193], [-9.269, 6.065, 7.193], [-3.421, 0.295, 7.413], [-10.798, 0.295, 7.413], [-2.31, 4.451, 7.883], [-9.688, 4.451, 7.883], [-0.388, 0.026, 7.971], [-7.765, 0.026, 7.971], [-5.164, 4.043, 8.538], [-12.541, 4.043, 8.538], [-0.259, 2.728, 8.974], [-7.637, 2.728, 8.974], [-5.17, 0.037, 9.501], [-12.547, 0.037, 9.501], [-3.374, 2.286, 9.596], [-10.751, 2.286, 9.596], [-2.223, 6.41, 10.017], [-9.6, 6.41, 10.017], [-1.844, 4.033, 10.288], [-9.222, 4.033, 10.288], [0.0, 0.667, 10.288], [-7.377, 0.667, 10.288], [-5.533, 4.033, 10.288], [-12.91, 4.033, 10.288], [-3.689, 0.667, 10.288], [-11.066, 0.667, 10.288], [-6.999, 5.026, 10.63], [-14.375, 5.021, 10.61], [-5.817, 2.404, 10.965], [-13.209, 2.44, 11.04], [-4.043, 4.666, 11.056], [-11.484, 4.688, 11.135], [-1.474, 2.057, 11.614], [-8.959, 1.954, 11.529], [-4.007, 0.662, 12.045], [-11.386, 0.675, 12.054], [-1.419, 4.643, 12.745], [-8.925, 4.76, 12.468], [-6.907, 0.199, 12.663], [-14.26, 0.332, 12.615], [-5.797, 4.332, 13.009], [-13.299, 4.5, 13.32], [-5.621, 2.033, 13.367], [-12.961, 2.18, 13.472], [-3.62, 5.211, 13.364], [-10.956, 5.353, 13.438], [-1.933, 1.932, 13.34], [-9.279, 2.02, 13.298], [-14.75, 5.547, 13.417], [-7.335, 5.265, 13.167], [-3.433, 2.853, 13.63], [-10.761, 2.992, 13.649], [-2.067, 0.22, 13.774], [-9.484, 0.41, 14.017], [-0.609, 2.527, 14.426], [-7.794, 2.737, 13.946], [-7.553, 5.341, 14.905], [0.062, 5.965, 15.164], [-12.456, 4.764, 16.803], [-14.144, 7.039, 16.678], [-17.435, 4.853, 16.834], [-15.709, 9.308, 16.406], [-19.092, 7.084, 16.735], [-22.341, 4.834, 16.67], [-20.676, 9.327, 16.812], [-24.025, 7.088, 16.682], [-10.86, 9.311, 16.742], [-10.05, 4.832, 16.973], [-11.707, 7.048, 16.904], [-14.963, 4.76, 16.951], [-13.288, 9.25, 16.928], [-16.669, 7.169, 17.002], [-19.851, 4.824, 16.936], [-18.196, 9.319, 16.911], [-21.55, 7.135, 16.978], [-23.16, 9.312, 16.962], [-10.885, 5.941, 18.892], [-12.51, 8.171, 18.891], [-15.792, 5.948, 18.876], [-14.137, 10.416, 18.874], [-17.442, 8.214, 18.909], [-20.704, 5.956, 18.865], [-19.051, 10.442, 18.884], [-22.351, 8.199, 18.911], [-23.988, 10.43, 18.891], [-11.683, 10.411, 18.921], [-13.352, 5.945, 18.837], [-16.577, 10.42, 18.863], [-14.977, 8.193, 18.834], [-18.251, 5.963, 18.923], [-21.53, 10.452, 18.879], [-19.882, 8.203, 18.923], [-23.166, 5.949, 18.834], [-10.063, 8.172, 18.895], [-12.516, 4.822, 20.928], [-14.155, 7.066, 20.928], [-17.434, 4.822, 20.928], [-15.795, 9.31, 20.928], [-19.074, 7.066, 20.928], [-22.352, 4.822, 20.928], [-20.713, 9.31, 20.928], [-23.992, 7.066, 20.928], [-10.876, 9.31, 20.928], [-10.057, 4.822, 20.928], [-11.696, 7.066, 20.928], [-14.975, 4.822, 20.928], [-13.336, 9.31, 20.928], [-16.614, 7.066, 20.928], [-19.893, 4.822, 20.928], [-18.254, 9.31, 20.928], [-21.533, 7.066, 20.928], [-23.172, 9.31, 20.928], [-10.876, 5.944, 22.948], [-12.516, 8.188, 22.948], [-15.795, 5.944, 22.948], [-14.155, 10.432, 22.948], [-17.434, 8.188, 22.948], [-20.713, 5.944, 22.948], [-19.074, 10.432, 22.948], [-22.352, 8.188, 22.948], [-23.992, 10.432, 22.948], [-11.696, 10.432, 22.948], [-13.336, 5.944, 22.948], [-16.614, 10.432, 22.948], [-14.975, 8.188, 22.948], [-18.254, 5.944, 22.948], [-21.533, 10.432, 22.948], [-19.893, 8.188, 22.948], [-23.172, 5.944, 22.948], [-10.057, 8.188, 22.948]]}, "notes_on_the_results": {"warnings": ["By PET-MAD's energies of known phases, these two would react, by 0.35 eV an atom. This is their contact before any new phase has grown."]}, "run_times": ["search of a film's placings with PET-MAD (144 atoms): 145 s on 16 vCPUs (Intel Xeon).", "r²SCAN+rVV10 relaxation of a slab, 5 runs (72 to 144 atoms): 135 to 338 s each on 16 vCPUs (AMD EPYC, Intel Xeon).", "r²SCAN+rVV10 levels of a slab (144 atoms): 93 s on 16 vCPUs (AMD EPYC)."]}